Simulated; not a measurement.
{"formula": "K3Nb3O6(BO3)2", "space_group": "P-62m", "property": "surface energy and band edges", "of": {"face": "(1 0 -1 1)", "terminations": ["O (out of KO3), with OB at 0.62 Å beneath it as cut", "KO2 (out of KO3), with OB at 0.62 Å beneath it as cut"]}, "method": {"name": "r²SCAN on a slab", "program": "dft"}, "notes": ["The cut shares one plane's atoms unevenly between the two sides, and a face that ends in a whole plane can have very different values.", "The cut breaks 22.4 K–O (2.79 to 3.14 Å), 4.0 Nb–O (1.96 Å) and 2.6 B–O (1.37 Å) bonds per nm², for the two new faces together.", "The slab's two sides differ, so its energy and stress are their means, and any pair of numbers is in the order of the terminations.", "The slab is bare and stoichiometric. A learned potential (PET-OMat) chose its cut.", "The remaining notes are on the crystal's structure and ground state.", "A measured crystal that otherwise matches it is reported with a distortion to a lower symmetry, which the calculated one lacks.", "The gap in r²SCAN is typically 20 to 30% too narrow, by our tests."], "caution": "Some of these results are doubtful; see the notes after them.", "structure": {"cell": {"a": 8.826, "c": 3.9}, "sites": [["K", "3f", 0.4048, 0, 0], ["Nb", "3g", 0.7539, 0, 0.5], ["B", "2d", "1/3", "2/3", 0.5], ["O", "3f", 0.736, 0, 0], ["O", "3g", 0.1786, 0, 0.5], ["O", "6k", 0.1891, 0.6861, 0.5]], "relaxed_in": "r²SCAN", "starting_structure": "a calculated one from the Materials Project", "slab": {"atoms": 100, "thickness_A": 17.4, "surface_cell": {"a": 8.83, "b": 9.65, "gamma": 62.8}}}, "values": {"mean_surface_energy_J_per_m2": null, "ionisation_energy_eV": null, "electron_affinity_eV": null}, "ground_state": {"method": "r²SCAN", "program": "dft", "energy_above_hull_meV_per_atom": 0, "magnetic_order": "none"}, "notes_on_the_results": {"notes": ["As cut, the slab has an electric field inside, from a polar cut or from charge that passes between its sides, and it wasn't relaxed. Another termination of this face needn't have one. Such a field tilts a slab's levels, and makes its energy depend on its thickness. So its figures are unreliable, and none is given as a value."], "on_the_method": {"known_error": "None applies, since it gives no value."}}, "run_times": {"this_property": ["The learned potential PET-OMat, first guess at the structure, which DFT may not use (20 atoms): 12 s on 4 vCPUs (AMD EPYC).", "The learned potential PET-OMat, screening and relaxations of candidate slabs, 4 runs (at most 128 atoms): from 2.5 min (1 face) to 11 min (9 faces) on 16 vCPUs (AMD EPYC), summing to 24 min.", "r²SCAN single point, 17 runs: from 11 s (40 atoms, 42 k-points) to 6.5 min (120 atoms, 35 k-points, cell with vacuum) on 16 vCPUs, summing to 29 min.", "r²SCAN single point, 5 runs: from 10 s (20 atoms, 63 k-points) to 25 s (40 atoms, 8 k-points, cell with vacuum) on 4 vCPUs, summing to 72 s.", "r²SCAN relaxation in a fixed cell, 4 runs (cell with vacuum): from 25 s (40 atoms, 10 k-points, 9 steps) to 3.3 min (200 atoms, 2 k-points, 10 steps) on 16 vCPUs, summing to 6.7 min.", "r²SCAN single point with band energies, 2 runs (cell with vacuum): 62 s (60 atoms, 18 k-points, bands at 26 k-points) and 6.8 min (200 atoms, 6 k-points, bands at 14 k-points) on 16 vCPUs.", "r²SCAN single point with band energies (20 atoms, 54 k-points, bands at 1 k-point): 10 s on 4 vCPUs (AMD EPYC).", "HSE06 single point, 3 runs: from 22 s (20 atoms, 54 k-points) to 3.0 min (120 atoms, 2 k-points, cell with vacuum) on 16 vCPUs, summing to 4.9 min.", "Together these used 20 vCPU-hours.", "These runs were for 6 cuts of its faces together."]}}